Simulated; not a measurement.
{"formula": "YZr5", "space_group": "P-62m", "property": "electric field gradients and quadrupole couplings", "method": {"name": "r²SCAN", "program": "dft", "known_error": "In our tests on 74 crystals, 83 quadrupole couplings of various elements lay typically 10% from the measured ones, and within 25% four times in five, though small ones can be far off."}, "notes": ["The gradients are for atoms at rest. Vzz is the tensor's principal value of largest size. A coupling is the size of eQVzz/h, for the isotope's tabulated quadrupole moment Q (Stone, IAEA, INDC(NDS)-0833, 2021). A site's number counts its element's sites in the structure's order."], "caution": "Some of these results are doubtful; see the notes after them.", "structure": {"cell": {"a": 5.74, "c": 5.19}, "sites": [["Y", "1a", 0, 0, 0], ["Zr", "2c", "1/3", "2/3", 0], ["Zr", "3g", 0.3519, 0, 0.5]], "relaxed_in": "r²SCAN", "starting_structure": "a calculated one from the Open Quantum Materials Database"}, "values": {"sites": {"Y": {"Vzz_1e21_V_per_m2": 4.85, "asymmetry": 0.0}, "Zr1": {"Vzz_1e21_V_per_m2": 2.96, "asymmetry": 0.0, "Vzz_axis": "along c", "isotope": "91Zr", "quadrupole_coupling_size_MHz": 12.6, "highest_NQR_line_MHz": 3.78}, "Zr2": {"Vzz_1e21_V_per_m2": 6.26, "asymmetry": 0.23, "Vzz_axis": "along c", "isotope": "91Zr", "quadrupole_coupling_size_MHz": 26.6, "highest_NQR_line_MHz": 7.91}}}, "ground_state": {"method": "r²SCAN", "program": "dft", "energy_above_hull_meV_per_atom": 48, "magnetic_order": "none"}, "notes_on_the_results": {"notes": ["At Y, a coarser mesh of k-points may change the gradient by up to a quarter, or by 0.04 × 10²¹ V/m² where it is small."]}, "run_times": {"this_property": ["r²SCAN single point with electric field gradients, 2 runs (6 atoms): 21 s (1,452 k-points) and 35 s (3,136 k-points) on 4 vCPUs (AMD EPYC)."]}}